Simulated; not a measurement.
{"material": "amorphous Ta₀.₆Ge₀.₄O₂.₃ on GaN", "family": "amorphous insulators on GaN and silicon carbide", "design": {"channel": "GaN", "host": "Ta", "guest": "Ge", "share": 0.4, "nitrogen": 0}, "what": "one cell of amorphous Ta₀.₆Ge₀.₄O₂.₃", "formula": "Ta18Ge12O69", "method": "Quenched from the melt with the learned potential PET-MAD, which also gave the vibrations, and relaxed with its cell in r²SCAN (our DFT code). The gap with vibrations is from one snapshot, so its difference from the gap at rest is noisy. A gap is at Γ. It passes over one filled level for every 20 anions, and up to as many empty ones that are spread over fewer than ten atoms. The optical permittivity is from r²SCAN in VASP.", "check_against_measurements": {"summary": "Barriers for holes were compared with 18 photoemission values from three groups, mostly of simple oxides on GaN. A change of insulator within one group's values was 0.63 eV off, against 1.03 eV for predicting no change, but among the metal oxides alone it was hardly better than predicting no change. Barriers for electrons failed the same check (1.6 eV off, no better than no change), and oxynitrides, the interface's own dipole and the other properties are unchecked.", "properties": {"barrier for holes": {"bar": "missed, with an error in a change of 0.63 eV, where 0.5 was allowed and predicting no change gives 1.03", "least_change_taken_as_resolved": "0.65 eV"}}, "failed": {"barrier for electrons": "an error in a change of 1.63 eV, against a bar of 0.50 and 1.60 for predicting no change"}}, "known_limit": "Against 12 measured cases on GaN and SiC, ten of this method's conduction edges were within about 0.8 eV, as often high as low. MgO's was about 3 eV too low, and that of an oxide of Al and Ti 1.5 eV too high. So a change in the barrier for electrons between insulators was no better than predicting none.", "caveats": ["By our own rule, a cell is partly crystallised if its cations' strongest Bragg peak is over half a perfect crystal's. Glassy ones have 0.15 to 0.4 of it, and some lie between.", "The hybrid's gaps of these glasses can miss those of real films by about 2 eV either way. Silica's is 9.9 eV against a measured 8.9 (Afanas'ev and Stesmans, 2000), and MgO's barriers on GaN are 2.3 eV for holes and 0.1 for electrons, against a measured 1.2 and 2.8 (Supardan and colleagues, 2019)."], "quench_ps": 14.4, "partly_crystallised": false, "density_g_cm3": 5.662, "optical_permittivity_zz": 3.356, "gap_ev": {"r2scan": 4.141, "hse06": 5.271, "dielectric_dependent_pbe0": 6.51, "dielectric_dependent_pbe0_with_vibrations": 6.119}, "cations": {"Ge": {"anions_around": 4.167, "median_bond_angstrom": 1.751}, "Ta": {"anions_around": 5.222, "median_bond_angstrom": 1.927}}, "largest_force_left_ev_angstrom": 0.032, "structure_from_learned_potential": {"lattice_angstrom": [[11.495, 0.0, 0.0], [0.0, 11.495, 0.0], [0.0, 0.0, 11.495]], "sites_fractional": [["O", 0.8877, 0.7084, 0.4014], ["Ge", 0.7355, 0.9651, 0.5745], ["Ta", 0.1634, 0.6597, 0.4886], ["Ge", 0.6148, 0.6809, 0.2924], ["O", 0.8293, 0.9724, 0.3201], ["O", 0.9667, 0.8464, 0.2197], ["O", 0.2797, 0.5178, 0.4902], ["Ge", 0.1798, 0.0495, 0.4291], ["Ge", 0.5501, 0.2905, 0.5089], ["O", 0.1056, 0.5142, 0.0317], ["O", 0.1878, 0.7743, 0.1936], ["O", 0.6489, 0.8605, 0.6443], ["Ta", 0.3658, 0.1203, 0.0584], ["Ta", 0.1122, 0.6253, 0.9172], ["O", 0.9552, 0.5728, 0.1861], ["O", 0.9012, 0.1432, 0.1229], ["O", 0.4481, 0.2406, 0.9929], ["O", 0.7761, 0.3647, 0.7251], ["Ta", 0.3225, 0.8425, 0.2688], ["O", 0.3945, 0.8586, 0.7876], ["Ta", 0.869, 0.4719, 0.8336], ["Ge", 0.8954, 0.5801, 0.4786], ["O", 0.7904, 0.5693, 0.5874], ["O", 0.7846, 0.1873, 0.8972], ["O", 0.773, 0.0622, 0.6874], ["O", 0.332, 0.9938, 0.9585], ["O", 0.2135, 0.1628, 0.047], ["O", 0.3882, 0.8271, 0.1196], ["O", 0.1726, 0.5185, 0.8038], ["Ta", 0.8047, 0.5192, 0.1517], ["O", 0.02, 0.7381, 0.0024], ["O", 0.7121, 0.7351, 0.9418], ["Ta", 0.9454, 0.8695, 0.3867], ["O", 0.73, 0.5827, 0.2879], ["O", 0.796, 0.964, 0.0135], ["O", 0.5461, 0.6415, 0.6309], ["O", 0.5387, 0.4117, 0.7178], ["Ta", 0.3916, 0.8138, 0.9487], ["O", 0.8444, 0.46, 0.9889], ["O", 0.0321, 0.5908, 0.5521], ["O", 0.6033, 0.4326, 0.4983], ["O", 0.6752, 0.0979, 0.2205], ["Ta", 0.1521, 0.0514, 0.9121], ["O", 0.2092, 0.2008, 0.425], ["O", 0.6506, 0.2174, 0.5892], ["O", 0.1694, 0.1953, 0.8218], ["Ge", 0.5513, 0.7797, 0.5618], ["O", 0.8876, 0.2045, 0.3517], ["O", 0.4053, 0.2929, 0.5685], ["Ge", 0.07, 0.8281, 0.114], ["O", 0.0991, 0.7952, 0.4322], ["O", 0.6441, 0.0157, 0.4589], ["Ta", 0.2869, 0.8807, 0.6647], ["O", 0.3225, 0.3588, 0.8174], ["O", 0.1458, 0.5723, 0.3335], ["O", 0.6472, 0.7905, 0.1882], ["O", 0.6663, 0.5695, 0.0773], ["O", 0.9894, 0.0735, 0.8972], ["O", 0.4708, 0.9139, 0.3233], ["Ta", 0.5543, 0.0579, 0.3249], ["O", 0.5678, 0.2058, 0.807], ["O", 0.9053, 0.4383, 0.4237], ["O", 0.3174, 0.7128, 0.3778], ["O", 0.2472, 0.9815, 0.3089], ["O", 0.4847, 0.6006, 0.2715], ["Ta", 0.716, 0.2072, 0.7441], ["Ta", 0.6787, 0.8549, 0.0389], ["Ta", 0.4753, 0.341, 0.8575], ["O", 0.9637, 0.6023, 0.8262], ["O", 0.6163, 0.7466, 0.4282], ["Ge", 0.8282, 0.104, 0.2514], ["O", 0.4346, 0.0975, 0.2019], ["O", 0.1158, 0.9522, 0.0417], ["Ge", 0.6173, 0.5986, 0.9357], ["O", 0.2651, 0.5162, 0.1726], ["Ge", 0.927, 0.3437, 0.3073], ["O", 0.9954, 0.3667, 0.8111], ["Ge", 0.1028, 0.5105, 0.1912], ["O", 0.0626, 0.3672, 0.2404], ["O", 0.4182, 0.8489, 0.5614], ["Ta", 0.6431, 0.513, 0.6429], ["O", 0.7043, 0.5546, 0.8103], ["O", 0.3553, 0.3818, 0.343], ["O", 0.81, 0.3686, 0.2077], ["O", 0.1836, 0.9508, 0.784], ["O", 0.2478, 0.7265, 0.9318], ["O", 0.545, 0.9134, 0.98], ["Ta", 0.1582, 0.3534, 0.772], ["O", 0.0368, 0.0133, 0.4126], ["O", 0.532, 0.4641, 0.9404], ["O", 0.4902, 0.6863, 0.932], ["Ta", 0.3342, 0.5445, 0.3145], ["Ta", 0.2772, 0.3381, 0.4848], ["Ge", 0.868, 0.0952, 0.9822], ["O", 0.8631, 0.9, 0.5314], ["O", 0.1641, 0.3486, 0.6106], ["O", 0.2442, 0.0019, 0.5588], ["O", 0.2181, 0.7376, 0.6297], ["O", 0.5177, 0.2057, 0.388]]}, "structure_after_r2scan": {"lattice_angstrom": [[11.708, -0.255, -0.01], [-0.255, 11.369, -0.119], [-0.01, -0.119, 11.536]], "sites_fractional": [["O", 0.8881, 0.7045, 0.4031], ["Ge", 0.736, 0.9717, 0.5656], ["Ta", 0.1614, 0.6598, 0.4858], ["Ge", 0.6078, 0.6792, 0.2897], ["O", 0.8337, 0.9624, 0.3093], ["O", 0.9776, 0.8434, 0.2227], ["O", 0.2752, 0.5168, 0.4865], ["Ge", 0.1828, 0.0435, 0.4332], ["Ge", 0.5534, 0.2918, 0.5117], ["O", 0.1016, 0.5188, 0.0349], ["O", 0.1884, 0.7628, 0.1916], ["O", 0.6429, 0.873, 0.6374], ["Ta", 0.3696, 0.1259, 0.0608], ["Ta", 0.1152, 0.6275, 0.9198], ["O", 0.9519, 0.5704, 0.1898], ["O", 0.8997, 0.1487, 0.1223], ["O", 0.4495, 0.2494, 0.9942], ["O", 0.7784, 0.3678, 0.7243], ["Ta", 0.3204, 0.8406, 0.2685], ["O", 0.3952, 0.8606, 0.7885], ["Ta", 0.8755, 0.4732, 0.8322], ["Ge", 0.8946, 0.5774, 0.481], ["O", 0.7965, 0.5738, 0.5944], ["O", 0.7994, 0.1883, 0.8908], ["O", 0.7789, 0.0707, 0.6777], ["O", 0.3369, 0.9998, 0.9565], ["O", 0.2201, 0.1644, 0.0501], ["O", 0.3848, 0.8335, 0.1194], ["O", 0.1812, 0.5152, 0.8134], ["Ta", 0.8013, 0.521, 0.1502], ["O", 0.0226, 0.7389, 0.0013], ["O", 0.7058, 0.7474, 0.9464], ["Ta", 0.9455, 0.8676, 0.3861], ["O", 0.7231, 0.5878, 0.2822], ["O", 0.7951, 0.9681, 0.0144], ["O", 0.5516, 0.645, 0.6359], ["O", 0.5455, 0.4093, 0.7159], ["Ta", 0.3959, 0.8198, 0.949], ["O", 0.8494, 0.466, 0.9869], ["O", 0.0321, 0.5842, 0.5471], ["O", 0.6125, 0.4346, 0.5021], ["O", 0.6748, 0.0766, 0.209], ["Ta", 0.1549, 0.0492, 0.918], ["O", 0.2123, 0.1963, 0.4264], ["O", 0.64, 0.2129, 0.5964], ["O", 0.1617, 0.1962, 0.8333], ["Ge", 0.5471, 0.78, 0.561], ["O", 0.8704, 0.2023, 0.3481], ["O", 0.4091, 0.2926, 0.5648], ["Ge", 0.077, 0.8253, 0.1165], ["O", 0.0964, 0.7924, 0.4337], ["O", 0.653, 0.0208, 0.4482], ["Ta", 0.2883, 0.8796, 0.6674], ["O", 0.3267, 0.3488, 0.8063], ["O", 0.1431, 0.5684, 0.3326], ["O", 0.6357, 0.7926, 0.1895], ["O", 0.6696, 0.5666, 0.0696], ["O", 0.9939, 0.0571, 0.907], ["O", 0.465, 0.9162, 0.3307], ["Ta", 0.5562, 0.0577, 0.3216], ["O", 0.5768, 0.2097, 0.8179], ["O", 0.8883, 0.4356, 0.4209], ["O", 0.313, 0.712, 0.376], ["O", 0.2442, 0.9769, 0.3103], ["O", 0.4759, 0.5998, 0.2661], ["Ta", 0.7179, 0.2091, 0.7444], ["Ta", 0.6717, 0.8661, 0.0461], ["Ta", 0.4761, 0.3413, 0.8535], ["O", 0.9744, 0.6044, 0.8204], ["O", 0.6081, 0.7427, 0.4281], ["Ge", 0.8246, 0.0947, 0.2441], ["O", 0.4392, 0.0968, 0.2011], ["O", 0.1302, 0.9512, 0.0506], ["Ge", 0.6176, 0.6065, 0.9345], ["O", 0.2552, 0.4984, 0.1752], ["Ge", 0.9114, 0.3426, 0.3022], ["O", 0.997, 0.3692, 0.8089], ["Ge", 0.0951, 0.5069, 0.1921], ["O", 0.0463, 0.3631, 0.2378], ["O", 0.4148, 0.8407, 0.5641], ["Ta", 0.6481, 0.5204, 0.6481], ["O", 0.7079, 0.5597, 0.8132], ["O", 0.3566, 0.3795, 0.3464], ["O", 0.7982, 0.3682, 0.2023], ["O", 0.1882, 0.9506, 0.787], ["O", 0.2499, 0.7308, 0.9344], ["O", 0.5441, 0.925, 0.984], ["Ta", 0.1601, 0.3515, 0.7752], ["O", 0.0392, 0.0114, 0.4223], ["O", 0.5228, 0.4747, 0.933], ["O", 0.4917, 0.6939, 0.9352], ["Ta", 0.3275, 0.5389, 0.3125], ["Ta", 0.2809, 0.3367, 0.4882], ["Ge", 0.873, 0.0973, 0.9798], ["O", 0.8566, 0.9015, 0.5237], ["O", 0.1698, 0.343, 0.615], ["O", 0.2494, 0.9983, 0.5596], ["O", 0.2135, 0.7353, 0.6327], ["O", 0.5301, 0.2093, 0.3846]]}, "run_times": ["r²SCAN and HSE06 on the channel's crystal in our DFT code (4 atoms): 11 s on 16 vCPUs (Intel Xeon).", "melt, quench and vibrations of the glass with PET-MAD, 6 runs (99 atoms): 1,919 to 2,270 s each on 4 vCPUs (AMD EPYC).", "r²SCAN relaxation of the glass in our DFT code, 6 runs (99 atoms): 188 to 647 s each on 16 vCPUs (AMD EPYC, Intel Xeon).", "levels of the glass in our DFT code, once with HSE06 and twice with dielectric-dependent PBE0, 6 runs (99 atoms): 262 to 554 s each on 16 vCPUs (AMD EPYC, Intel Xeon).", "melt and quench of the insulator on the channel with PET-MAD, 10 runs (286 atoms): 728 to 1,750 s each on 16 vCPUs (AMD EPYC, Intel Xeon).", "r²SCAN relaxation of the stack in our DFT code, 10 runs (376 atoms): 427 to 840 s each on 16 vCPUs (AMD EPYC, Intel Xeon)."]}